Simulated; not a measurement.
{"formula": "Tl2CuCdBr5", "space_group": "Cmc2_1", "property": "electric field gradients and quadrupole couplings", "method": {"name": "r²SCAN+rVV10", "program": "dft", "known_error": "In our tests on 74 crystals, 83 quadrupole couplings of various elements lay typically 10% from the measured ones, and within 25% four times in five, though small ones can be far off."}, "notes": ["The gradients are for atoms at rest. Vzz is the tensor's principal value of largest size. A coupling is the size of eQVzz/h, for the isotope's tabulated quadrupole moment Q (Stone, IAEA, INDC(NDS)-0833, 2021). A site's number counts its element's sites in the structure's order.", "Spin–orbit coupling is left out, which can move the gradients at and beside Tl. In our tests it moved some heavy elements' by next to nothing, and Bi's in Bi₂Se₃ by over half.", "We haven't compared a gradient at Tl1 and Tl2 with measurement, so the known error doesn't cover it.", "The remaining notes are on the crystal's structure and ground state.", "r²SCAN binds monovalent Cu in halides too weakly against divalent Cu and the metal, by 0.3 to 0.5 eV for each Cu atom in our tests against measurement. So it makes the real CuCl, CuBr and CuI unstable, and halides with less Cu too stable.", "r²SCAN+rVV10 puts Cu's and Ag's filled d levels too high, so such a compound's gap is typically 1 to 2 eV too narrow, and can close."], "caution": "Some of these results are doubtful; see the notes after them.", "structure": {"cell": {"a": 4.14, "b": 18.538, "c": 13.565}, "sites": [["Tl", "4a", 0, 0.1195, 0], ["Tl", "4a", 0, 0.1249, 0.3656], ["Cu", "4a", 0, 0.45, 0.279], ["Cd", "4a", 0, 0.1992, 0.6738], ["Br", "4a", 0, 0.0479, 0.6827], ["Br", "4a", 0, 0.3004, 0.0369], ["Br", "4a", 0, 0.308, 0.3173], ["Br", "4a", 0, 0.3464, 0.6816], ["Br", "4a", 0, 0.4957, 0.9369]], "relaxed_in": "r²SCAN+rVV10", "starting_structure": "a calculated one from the Alexandria database"}, "values": {"sites": {"Tl1": {"Vzz_1e21_V_per_m2": 7.29, "asymmetry": 0.81}, "Tl2": {"Vzz_1e21_V_per_m2": 7.2, "asymmetry": 0.48}, "Cu": {"Vzz_1e21_V_per_m2": 4.95, "asymmetry": 0.25, "Vzz_axis": "at 83° to its shortest bond (to Br)", "isotope": "63Cu", "quadrupole_coupling_size_MHz": 26.3, "highest_NQR_line_MHz": 13.3}, "Cd": {"Vzz_1e21_V_per_m2": -2.72, "asymmetry": 0.95}, "Br1": {"Vzz_1e21_V_per_m2": -11.1, "asymmetry": 0.43, "isotope": "79Br", "quadrupole_coupling_size_MHz": 83.0, "highest_NQR_line_MHz": 42.8}, "Br2": {"Vzz_1e21_V_per_m2": -16.8, "asymmetry": 0.45, "isotope": "79Br", "quadrupole_coupling_size_MHz": 125, "highest_NQR_line_MHz": 64.7}, "Br3": {"Vzz_1e21_V_per_m2": -5.12, "asymmetry": 0.96, "isotope": "79Br", "quadrupole_coupling_size_MHz": 38.2, "highest_NQR_line_MHz": 21.8}, "Br4": {"Vzz_1e21_V_per_m2": 11.5, "asymmetry": 0.57, "isotope": "79Br", "quadrupole_coupling_size_MHz": 86.1, "highest_NQR_line_MHz": 45.3}, "Br5": {"Vzz_1e21_V_per_m2": 8.68, "asymmetry": 0.71, "isotope": "79Br", "quadrupole_coupling_size_MHz": 64.8, "highest_NQR_line_MHz": 35.0}}}, "ground_state": {"method": "r²SCAN+rVV10", "program": "dft", "energy_above_hull_meV_per_atom": 20, "magnetic_order": "none"}, "notes_on_the_results": {"notes": ["By Löwdin's projections, Cu's d orbitals hold 9.90 electrons, and dxy + dx²−y² − (dxz + dyz)/2 − dz² is 0.00, with z along the axis of Vzz. These counts move charge from anions to cations, so they compare only between sites with like neighbours, and to about 0.03 electron. A positive imbalance makes Vzz more positive, but uneven p orbitals, which aren't counted, often outweigh it.", "Where the asymmetry is near 1, Vzz's sign and axis say little."]}, "run_times": {"this_property": ["r²SCAN+rVV10 single point with electric field gradients (18 atoms, 80 k-points): 12 s on 16 vCPUs (AMD EPYC).", "r²SCAN+rVV10 single point (18 atoms, 80 k-points): 32 s on 16 vCPUs (Intel Xeon).", "Together these used 12 vCPU-minutes."]}}